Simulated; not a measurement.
{"formula": "InSn(BF4)F2", "space_group": "C2", "property": "surface energy and band edges", "of": {"face": "(1 1 0)", "terminations": ["F, with Sn at 0.47 Å beneath it as cut", "F, with In at 0.10 Å beneath it as cut"]}, "method": {"name": "r²SCAN+rVV10 on a slab", "program": "dft"}, "notes": ["The cut breaks 2.7 In–F (2.25 Å) and 2.7 Sn–F (2.43 Å) bonds per nm², for the two new faces together.", "The slab's two sides differ, so its energy and stress are their means, and any pair of numbers is in the order of the terminations.", "The slab is bare and stoichiometric. A learned potential (PET-OMat) chose its cut.", "The values leave out spin–orbit coupling.", "The remaining notes are on the crystal's structure and ground state.", "The gap of a halide in r²SCAN+rVV10 is typically 25 to 35% too narrow, by our tests."], "caution": "Some of these results are doubtful; see the notes after them.", "values": {"mean_surface_energy_J_per_m2": null, "ionisation_energy_eV": null, "electron_affinity_eV": null}, "structure": {"cell": {"a": 6.733, "b": 13.036, "c": 5.359, "beta": 132.34}, "sites": [["In", "2a", 0, 0, 0], ["Sn", "2b", 0, 0.7475, 0.5], ["B", "2b", 0, 0.2587, 0.5], ["F", "4c", -0.0763, 0.3192, 0.2341], ["F", "4c", 0.2184, 0.6313, 0.8378], ["F", "4c", 0.2159, 0.195, 0.6059]], "relaxed_in": "r²SCAN+rVV10", "starting_structure": "a calculated one from the Alexandria database", "slab": {"atoms": 45, "thickness_A": 23.2, "surface_cell": {"a": 5.36, "b": 7.34, "gamma": 72.0}}}, "ground_state": {"method": "r²SCAN+rVV10", "program": "dft", "energy_above_hull_meV_per_atom": 79, "magnetic_order": "none"}, "notes_on_the_results": {"notes": ["As cut, the slab has an electric field inside, from a polar cut or from charge that passes between its sides, and it wasn't relaxed. Another termination of this face needn't have one. Such a field tilts a slab's levels, and makes its energy depend on its thickness. So its figures are unreliable, and none is given as a value.", "The remaining notes are on the crystal's structure and ground state.", "The crystal's relaxation moved far from the starting structure."], "on_the_method": {"known_error": "None applies, since it gives no value."}}, "run_times": {"this_property": ["The learned potential PET-OMat, first guess at the structure, which DFT may not use (9 atoms): 10 s on 4 vCPUs (AMD EPYC).", "The learned potential PET-OMat, screening and relaxations of candidate slabs, 6 runs (at most 128 atoms): from 1.9 min (1 face) to 12 min (14 faces) on 16 vCPUs (AMD EPYC), summing to 26 min.", "r²SCAN+rVV10 single point, 19 runs: from 8 s (18 atoms, 32 k-points) to 11 min (108 atoms, 30 k-points, cell with vacuum) on 16 vCPUs, summing to 32 min.", "r²SCAN+rVV10 single point, 6 runs (9 atoms): from 10 s (64 k-points) to 15 s (72 k-points) on 4 vCPUs (Intel Xeon), summing to 72 s.", "r²SCAN+rVV10 relaxation in a fixed cell, 2 runs (8 k-points, cell with vacuum): 78 s (36 atoms, 12 steps) and 3.0 min (54 atoms, 11 steps) on 16 vCPUs (Intel Xeon).", "r²SCAN+rVV10 single point with band energies (54 atoms, 8 k-points, bands at 18 k-points, cell with vacuum): 98 s on 16 vCPUs (Intel Xeon).", "r²SCAN+rVV10 single point with band energies, 2 runs (9 atoms, bands at 1 k-point): 8 s (32 k-points) and 11 s (45 k-points) on 4 vCPUs (Intel Xeon).", "HSE06 single point with band energies (9 atoms, 32 k-points, bands at 2 k-points): 14 s on 16 vCPUs (Intel Xeon).", "Together these used 17 vCPU-hours.", "These runs were for 9 cuts of its faces together."]}}